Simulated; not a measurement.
{"series": "dissociative adsorption, as the cover of the other sites changes (reaction: SiH₂Cl₂(g) → SiHCl₂* + H*; crystal: Si; face: (001)-2×1; at the two atoms of one dimer (bare Ge and bare Ge))", "what_changes": "the cover of the other sites", "about": "These values are gathered from the members' own records, and the series may have further members that aren't given here. A pair of members is compared in the methods that have both. The methods disagree on it if two put it in opposite orders, each by more than any stated margin, and it's otherwise too close to tell if one is within that margin. Signs are counted likewise. A percentage is null where the mean size is within the margin. Agreement between methods doesn't show that they're right.", "quantities": [{"quantity": "the barrier from the lowest earlier minimum on the surface to the saddle, in eV", "methods_and_checks": ["Plane-wave PAW DFT on slabs in the DFT code, with no zero-point terms. A learned potential proposed the structures, r²SCAN+rVV10 converged them, and any other method is a single point on those. This sort of step missed our check against measurements. Against 3 measured activation energies of hydrides' and HCl's sticking on Si(001) and Ge(001), with zero-point terms added and the lowest of our mechanisms for each, r²SCAN+rVV10 was off by 0.33 eV on average (98% of their mean size), and too low in each. On the same structures the error was 0.26 eV (77%) in HSE06-D3(BJ), 0.21 eV (62%) in rev-vdW-DF2, 0.19 eV (57%) in RPBE. An apparent activation energy of sticking is only a rough measure of the saddle's energy from the gas. RPBE has no dispersion term, so can put a state that dispersion binds, as it does a large adsorbed molecule, far too high. The methods' agreement is therefore also counted without it."], "members": [{"member": "H", "r²SCAN+rVV10": 0.46, "HSE06-D3(BJ)": 0.49, "rev-vdW-DF2": 0.57, "RPBE": 0.61, "ωB97M-V": 0.69}, {"member": "none", "note": "Its own record lists a doubt.", "r²SCAN+rVV10": 0.52, "HSE06-D3(BJ)": 0.58, "rev-vdW-DF2": 0.63, "RPBE": 0.66}], "agreement": {"margin": 0.03, "all methods but RPBE": {"on_each_member's_sign": {"agree": 2, "disagree": 0}, "on_each_pair's_order": {"agree": 1, "disagree": 0}}, "all methods": {"on_each_member's_sign": {"agree": 2, "disagree": 0}, "on_each_pair's_order": {"agree": 1, "disagree": 0}}, "HSE06-D3(BJ) against r²SCAN+rVV10": {"on_each_member's_sign": {"agree": 2, "disagree": 0}, "on_each_pair's_order": {"agree": 1, "disagree": 0}, "mean_difference": 0.045, "mean_absolute_difference_as_percent_of_the_mean_size": 9.2, "mean_absolute_difference_in_changes_between_members_as_percent_of_their_mean_size": 50.0}, "rev-vdW-DF2 against r²SCAN+rVV10": {"on_each_member's_sign": {"agree": 2, "disagree": 0}, "on_each_pair's_order": {"agree": 1, "disagree": 0}, "mean_difference": 0.11, "mean_absolute_difference_as_percent_of_the_mean_size": 22.4, "mean_absolute_difference_in_changes_between_members_as_percent_of_their_mean_size": 0.0}, "RPBE against r²SCAN+rVV10": {"on_each_member's_sign": {"agree": 2, "disagree": 0}, "on_each_pair's_order": {"agree": 1, "disagree": 0}, "mean_difference": 0.145, "mean_absolute_difference_as_percent_of_the_mean_size": 29.6, "mean_absolute_difference_in_changes_between_members_as_percent_of_their_mean_size": 16.7}}}, {"quantity": "the largest rise on the whole way from the reactants to the products, any desorption included, in eV", "methods_and_checks": ["Plane-wave PAW DFT on slabs in the DFT code, with no zero-point terms. A learned potential proposed the structures, r²SCAN+rVV10 converged them, and any other method is a single point on those. This sort of step missed our check against measurements. Against 3 measured activation energies of hydrides' and HCl's sticking on Si(001) and Ge(001), with zero-point terms added and the lowest of our mechanisms for each, r²SCAN+rVV10 was off by 0.33 eV on average (98% of their mean size), and too low in each. On the same structures the error was 0.26 eV (77%) in HSE06-D3(BJ), 0.21 eV (62%) in rev-vdW-DF2, 0.19 eV (57%) in RPBE. An apparent activation energy of sticking is only a rough measure of the saddle's energy from the gas. RPBE has no dispersion term, so can put a state that dispersion binds, as it does a large adsorbed molecule, far too high. The methods' agreement is therefore also counted without it."], "members": [{"member": "H", "r²SCAN+rVV10": 0.46, "HSE06-D3(BJ)": 0.49, "rev-vdW-DF2": 0.57, "RPBE": 0.73, "ωB97M-V": 0.69}, {"member": "none", "note": "Its own record lists a doubt.", "r²SCAN+rVV10": 0.52, "HSE06-D3(BJ)": 0.58, "rev-vdW-DF2": 0.63, "RPBE": 0.74}], "agreement": {"margin": 0.03, "all methods but RPBE": {"on_each_member's_sign": {"agree": 2, "disagree": 0}, "on_each_pair's_order": {"agree": 1, "disagree": 0}}, "all methods": {"on_each_member's_sign": {"agree": 2, "disagree": 0}, "on_each_pair's_order": {"agree": 0, "disagree": 0, "too_close_to_tell": 1}}, "HSE06-D3(BJ) against r²SCAN+rVV10": {"on_each_member's_sign": {"agree": 2, "disagree": 0}, "on_each_pair's_order": {"agree": 1, "disagree": 0}, "mean_difference": 0.045, "mean_absolute_difference_as_percent_of_the_mean_size": 9.2, "mean_absolute_difference_in_changes_between_members_as_percent_of_their_mean_size": 50.0}, "rev-vdW-DF2 against r²SCAN+rVV10": {"on_each_member's_sign": {"agree": 2, "disagree": 0}, "on_each_pair's_order": {"agree": 1, "disagree": 0}, "mean_difference": 0.11, "mean_absolute_difference_as_percent_of_the_mean_size": 22.4, "mean_absolute_difference_in_changes_between_members_as_percent_of_their_mean_size": 0.0}, "RPBE against r²SCAN+rVV10": {"on_each_member's_sign": {"agree": 2, "disagree": 0}, "on_each_pair's_order": {"agree": 0, "disagree": 0, "too_close_to_tell": 1}, "mean_difference": 0.245, "mean_absolute_difference_as_percent_of_the_mean_size": 50.0, "mean_absolute_difference_in_changes_between_members_as_percent_of_their_mean_size": 83.3}}}, {"quantity": "the saddle's energy from the gas, in eV", "methods_and_checks": ["Plane-wave PAW DFT on slabs in the DFT code, with no zero-point terms. A learned potential proposed the structures, r²SCAN+rVV10 converged them, and any other method is a single point on those. This sort of step missed our check against measurements. Against 3 measured activation energies of hydrides' and HCl's sticking on Si(001) and Ge(001), with zero-point terms added and the lowest of our mechanisms for each, r²SCAN+rVV10 was off by 0.33 eV on average (98% of their mean size), and too low in each. On the same structures the error was 0.26 eV (77%) in HSE06-D3(BJ), 0.21 eV (62%) in rev-vdW-DF2, 0.19 eV (57%) in RPBE. An apparent activation energy of sticking is only a rough measure of the saddle's energy from the gas. RPBE has no dispersion term, so can put a state that dispersion binds, as it does a large adsorbed molecule, far too high. The methods' agreement is therefore also counted without it."], "members": [{"member": "H", "r²SCAN+rVV10": 0.03, "HSE06-D3(BJ)": -0.05, "rev-vdW-DF2": 0.17, "RPBE": 0.73, "ωB97M-V": 0.15}, {"member": "none", "note": "Its own record lists a doubt.", "r²SCAN+rVV10": 0.06, "HSE06-D3(BJ)": 0.01, "rev-vdW-DF2": 0.2, "RPBE": 0.74}], "agreement": {"margin": 0.03, "all methods but RPBE": {"on_each_member's_sign": {"agree": 0, "disagree": 1, "too_close_to_tell": 1}, "on_each_pair's_order": {"agree": 0, "disagree": 0, "too_close_to_tell": 1}}, "all methods": {"on_each_member's_sign": {"agree": 0, "disagree": 1, "too_close_to_tell": 1}, "on_each_pair's_order": {"agree": 0, "disagree": 0, "too_close_to_tell": 1}}, "HSE06-D3(BJ) against r²SCAN+rVV10": {"on_each_member's_sign": {"agree": 0, "disagree": 0, "too_close_to_tell": 2}, "on_each_pair's_order": {"agree": 0, "disagree": 0, "too_close_to_tell": 1}, "mean_difference": -0.065, "mean_absolute_difference_as_percent_of_the_mean_size": 144.4, "mean_absolute_difference_in_changes_between_members_as_percent_of_their_mean_size": null}, "rev-vdW-DF2 against r²SCAN+rVV10": {"on_each_member's_sign": {"agree": 1, "disagree": 0, "too_close_to_tell": 1}, "on_each_pair's_order": {"agree": 0, "disagree": 0, "too_close_to_tell": 1}, "mean_difference": 0.14, "mean_absolute_difference_as_percent_of_the_mean_size": 311.1, "mean_absolute_difference_in_changes_between_members_as_percent_of_their_mean_size": null}, "RPBE against r²SCAN+rVV10": {"on_each_member's_sign": {"agree": 1, "disagree": 0, "too_close_to_tell": 1}, "on_each_pair's_order": {"agree": 0, "disagree": 0, "too_close_to_tell": 1}, "mean_difference": 0.69, "mean_absolute_difference_as_percent_of_the_mean_size": 1533.3, "mean_absolute_difference_in_changes_between_members_as_percent_of_their_mean_size": null}}}, {"quantity": "the adsorption energy, in eV", "methods_and_checks": ["Plane-wave PAW DFT on slabs in the DFT code, with no zero-point terms. A learned potential proposed the structures, r²SCAN+rVV10 converged them, and any other method is a single point on those. This sort of step missed our check against measurements. Against 3 measured activation energies of hydrides' and HCl's sticking on Si(001) and Ge(001), with zero-point terms added and the lowest of our mechanisms for each, r²SCAN+rVV10 was off by 0.33 eV on average (98% of their mean size), and too low in each. On the same structures the error was 0.26 eV (77%) in HSE06-D3(BJ), 0.21 eV (62%) in rev-vdW-DF2, 0.19 eV (57%) in RPBE. An apparent activation energy of sticking is only a rough measure of the saddle's energy from the gas. RPBE has no dispersion term, so can put a state that dispersion binds, as it does a large adsorbed molecule, far too high. The methods' agreement is therefore also counted without it."], "members": [{"member": "H", "r²SCAN+rVV10": -0.42, "HSE06-D3(BJ)": -0.54, "rev-vdW-DF2": -0.4, "RPBE": 0.12, "ωB97M-V": -0.55}, {"member": "none", "note": "Its own record lists a doubt.", "r²SCAN+rVV10": -0.46, "HSE06-D3(BJ)": -0.58, "rev-vdW-DF2": -0.43, "RPBE": 0.08}], "agreement": {"margin": 0.03, "all methods but RPBE": {"on_each_member's_sign": {"agree": 2, "disagree": 0}, "on_each_pair's_order": {"agree": 0, "disagree": 0, "too_close_to_tell": 1}}, "all methods": {"on_each_member's_sign": {"agree": 0, "disagree": 2}, "on_each_pair's_order": {"agree": 0, "disagree": 0, "too_close_to_tell": 1}}, "HSE06-D3(BJ) against r²SCAN+rVV10": {"on_each_member's_sign": {"agree": 2, "disagree": 0}, "on_each_pair's_order": {"agree": 1, "disagree": 0}, "mean_difference": -0.12, "mean_absolute_difference_as_percent_of_the_mean_size": 27.3, "mean_absolute_difference_in_changes_between_members_as_percent_of_their_mean_size": 0.0}, "rev-vdW-DF2 against r²SCAN+rVV10": {"on_each_member's_sign": {"agree": 2, "disagree": 0}, "on_each_pair's_order": {"agree": 0, "disagree": 0, "too_close_to_tell": 1}, "mean_difference": 0.025, "mean_absolute_difference_as_percent_of_the_mean_size": 5.7, "mean_absolute_difference_in_changes_between_members_as_percent_of_their_mean_size": 25.0}, "RPBE against r²SCAN+rVV10": {"on_each_member's_sign": {"agree": 0, "disagree": 2}, "on_each_pair's_order": {"agree": 1, "disagree": 0}, "mean_difference": 0.54, "mean_absolute_difference_as_percent_of_the_mean_size": 122.7, "mean_absolute_difference_in_changes_between_members_as_percent_of_their_mean_size": 0.0}}}, {"quantity": "the reaction energy, in eV", "methods_and_checks": ["Plane-wave PAW DFT on slabs in the DFT code, with no zero-point terms. A learned potential proposed the structures, r²SCAN+rVV10 converged them, and any other method is a single point on those. This sort of step missed our check against measurements. Against 3 measured activation energies of hydrides' and HCl's sticking on Si(001) and Ge(001), with zero-point terms added and the lowest of our mechanisms for each, r²SCAN+rVV10 was off by 0.33 eV on average (98% of their mean size), and too low in each. On the same structures the error was 0.26 eV (77%) in HSE06-D3(BJ), 0.21 eV (62%) in rev-vdW-DF2, 0.19 eV (57%) in RPBE. An apparent activation energy of sticking is only a rough measure of the saddle's energy from the gas. RPBE has no dispersion term, so can put a state that dispersion binds, as it does a large adsorbed molecule, far too high. The methods' agreement is therefore also counted without it."], "members": [{"member": "H", "r²SCAN+rVV10": -1.92, "HSE06-D3(BJ)": -2.06, "rev-vdW-DF2": -1.6, "RPBE": -1.01, "ωB97M-V": -2.05}, {"member": "none", "note": "Its own record lists a doubt. In RPBE another of its products lies lower.", "r²SCAN+rVV10": -1.84, "HSE06-D3(BJ)": -1.99, "rev-vdW-DF2": -1.54, "RPBE": -0.84}], "agreement": {"margin": 0.03, "all methods but RPBE": {"on_each_member's_sign": {"agree": 2, "disagree": 0}, "on_each_pair's_order": {"agree": 1, "disagree": 0}}, "all methods": {"on_each_member's_sign": {"agree": 2, "disagree": 0}, "on_each_pair's_order": {"agree": 1, "disagree": 0}}, "HSE06-D3(BJ) against r²SCAN+rVV10": {"on_each_member's_sign": {"agree": 2, "disagree": 0}, "on_each_pair's_order": {"agree": 1, "disagree": 0}, "mean_difference": -0.145, "mean_absolute_difference_as_percent_of_the_mean_size": 7.7, "mean_absolute_difference_in_changes_between_members_as_percent_of_their_mean_size": 12.5}, "rev-vdW-DF2 against r²SCAN+rVV10": {"on_each_member's_sign": {"agree": 2, "disagree": 0}, "on_each_pair's_order": {"agree": 1, "disagree": 0}, "mean_difference": 0.31, "mean_absolute_difference_as_percent_of_the_mean_size": 16.5, "mean_absolute_difference_in_changes_between_members_as_percent_of_their_mean_size": 25.0}, "RPBE against r²SCAN+rVV10": {"on_each_member's_sign": {"agree": 2, "disagree": 0}, "on_each_pair's_order": {"agree": 1, "disagree": 0}, "mean_difference": 0.955, "mean_absolute_difference_as_percent_of_the_mean_size": 50.8, "mean_absolute_difference_in_changes_between_members_as_percent_of_their_mean_size": 112.5}}}]}